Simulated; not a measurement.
{"formula": "LiGaS2", "space_group": "Pna2_1", "property": "relaxed structure and ground state", "method": {"name": "B3LYP", "program": "dft", "in_general": "The crystal is relaxed with density functional theory in a plane-wave PAW code, using B3LYP, a hybrid functional that was fitted to molecules, with a fifth of exact exchange, with spin. DFT starts from a learned potential's guess (PET-MAD or PET-OMat) where that lies near the starting structure, and from the starting structure too where the guess goes far. A few collinear magnetic orders are tried wherever a moment survives, and the relaxation keeps the starting symmetry unless such an order lowers it. All this is at 0 K, for perfectly ordered crystals, without zero-point energy, spin–orbit coupling, a Hubbard U or long-range dispersion forces. Here r²SCAN relaxes each crystal first and searches its magnetic orders. B3LYP then relaxes it again on a coarser k-mesh, and its energy is corrected to the usual mesh by the change that r²SCAN shows between the two. In HSE06, where we tested it, that leaves an error of about 2 meV per atom in an insulator, and up to 20 in a metal. Where both functionals give a crystal no moments and a gap of over 0.15 eV, and r²SCAN shows that the coarser mesh displaces its structure, that is corrected in the same way."}, "structure": {"cell": {"a": 6.641, "b": 7.944, "c": 6.323}, "sites": [["Li", "4a", 0.0868, 0.1235, 0], ["Ga", "4a", 0.0732, 0.6259, 0.0031], ["S", "4a", 0.0673, 0.6163, 0.3691], ["S", "4a", 0.0957, 0.1362, 0.3894]], "relaxed_in": "B3LYP", "starting_structure": "a measured one from the Crystallography Open Database", "before_relaxation": {"space_group": "Pna2_1", "cell": {"a": 6.513, "b": 7.863, "c": 6.218}, "sites": [["Li", "4a", 0.083, 0.123, 0], ["Ga", "4a", 0.0735, 0.626, 0.0068], ["S", "4a", 0.0662, 0.6164, 0.3734], ["S", "4a", 0.0944, 0.1367, 0.392]]}}, "values": {"volume_Å3_per_atom": 20.85, "density_g_per_cm3": 2.8, "formation_energy_eV_per_atom": -1.232, "band_gap_eV": 4.3, "least_direct_gap_eV": 4.3, "magnetic_order": "none"}, "measured": ["Measured at an unlisted temperature: a = 6.513 Å, b = 7.863 Å and c = 6.218 Å (Isaenko et al., Crystal Research and Technology 38, 379, 2003; COD 1531588). The relaxed volume is 4.8% larger. In the measured cell, the relaxed fractional coordinates put every atom within 0.03 Å of its measured place."], "notes_on_the_results": {"notes": ["Relaxed LiGaS₂: space group Pna2_1, 16 atoms in the primitive cell, 20.85 Å³ per atom, 2.80 g/cm³", "Neighbours: Li has 4 S at 2.44 to 2.49 Å [LiS₄ tetrahedron, angles 107 to 114°]. Ga has 4 S (1 at 2.30, 1 at 2.31 and 2 at 2.32 Å) [GaS₄ tetrahedron]. S1 has 2 Ga at 2.30 and 2.32 Å and 2 Li at 2.44 and 2.45 Å. S2 has 2 Ga at 2.31 and 2.32 Å and 2 Li at 2.47 and 2.49 Å. The shortest Li–Ga distance is 3.79 Å, Ga–Ga 3.86 Å and Li–Li 3.88 Å.", "Formation energy: −1.232 eV per atom, from bcc Li (space group Im-3m), α-Ga (space group Cmce) and orthorhombic S₈ (space group Fddd).", "Magnetism: no moments.", "r²SCAN had relaxed the crystal to 20.06 Å³ per atom.", "Band gap (B3LYP): 4.30 eV, direct, at Γ. On this structure r²SCAN's gap is 3.43 eV, and direct."]}, "run_times": {"this_calculation": ["r²SCAN single point, 4 runs (16 atoms): from 5 s (12 k-points) to 23 s (120 k-points) on 4 vCPUs (AMD EPYC), summing to 64 s.", "r²SCAN relaxation (16 atoms, 36 k-points, 5 steps): 22 s on 4 vCPUs (AMD EPYC).", "B3LYP relaxation (16 atoms, 12 k-points, 5 steps): 25 s on 16 vCPUs (AMD EPYC).", "r²SCAN single point with band energies (16 atoms, 36 k-points, bands at 55 k-points): 8 s on 16 vCPUs (AMD EPYC).", "r²SCAN single point with band energies (16 atoms, 36 k-points, bands at 4 k-points): 7 s on 4 vCPUs (AMD EPYC).", "B3LYP single point with band energies (16 atoms, 3×3×3 k-mesh, bands at 1 k-point): 23 s on 16 vCPUs (AMD EPYC).", "Together these used 21 vCPU-minutes."]}}